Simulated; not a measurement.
{"formula": "K2S", "space_group": "Fm-3m", "property": "the band gap in LAK, TASK, mTASK or HLE17, semilocal stand-ins for a hybrid", "method": {"name": "a meta-GGA made for gaps, starting from the crystal as relaxed in r²SCAN+rVV10", "program": "VASP 6.6.1", "settings": {"functional": "mTASK"}, "run_in": "mTASK", "in_general": "Each meta-GGA is self-consistent on the ground state's structure and magnetic order, without spin–orbit coupling. In our tests against measured gaps, mean errors for s–p semiconductors and wide-gap insulators were: TASK +0.1 and −0.5 eV, mTASK +0.4 and +0.5, LAK −0.2 and −2.4, HLE17 −0.3 and −1.7, and r²SCAN −0.6 and −2.5. All were low for oxides with empty d shells, and TASK averaged −0.7 in oxides and fluorides. VASP gives the levels, and our own scripts find the band edges. Any check in GPAW calls Libxc through a wrapper of our own for LAK and HLE17, and makes some of its PAW files afresh.", "caveats": ["Where Na or a heavier alkali is a main cation, and any other metal is Bi or of groups 1 and 2, mTASK can make a gap far too wide."]}, "notes": ["Where Na or a heavier alkali is a main cation, and any other metal is Bi or of groups 1 and 2, mTASK can make a gap far too wide. TASK gives CsK₂Sb 2.9 eV, and mTASK 3.4, for a measured 1.2 (as quoted by Aryal et al., 2025). In our 19 such crystals to which r²SCAN gives under 3.5 eV, TASK lay 1.1 eV over HSE06 on average, though HSE06 may itself be too low."], "structure": {"cell": {"a": 7.358}, "sites": [["K", "8c", 0.25, 0.25, 0.25], ["S", "4a", 0, 0, 0]], "relaxed_in": "r²SCAN+rVV10", "starting_structure": "a measured one from the Crystallography Open Database"}, "values": {"band_gap_in_mTASK_in_eV": 6.33, "excess_of_the_least_direct_gap_over_the_band_gap_in_mTASK_in_eV": 0.21}, "notes_on_the_results": {"notes": ["Band gap in mTASK, by VASP, on the structure that r²SCAN+rVV10 gave: 6.33 eV, indirect, from X to Γ. The least direct gap is 6.54 eV, at Γ.", "Band gap in r²SCAN+rVV10 itself, by our DFT code in the ground state: 2.69 eV, indirect, from X to Γ."]}, "run_times": {"this_calculation": ["VASP, mTASK ground state and band-edge search (3 atoms, 5×5×5 k-mesh): 32 s on 16 vCPUs (Intel Xeon)."]}}